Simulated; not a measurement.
{"film": "amorphous In–Ga oxide (In:Ga = 3:1)", "defect": "one H in an oxygen vacancy", "method": "Plane-wave PAW DFT in VASP 6.6.1, with the potentials In_d, Ga_d_GW, Zn, O and H, at 450 eV, in a periodic amorphous cell of about 72 metal atoms, made self-consistent at the one k-point (¼, ¼, ¼). Each run begins with a rough one in PBEsol, which in a charged cell gives a BRMIX warning, as it starts from neutral atoms. Every run is a single point at a structure that r²SCAN relaxed in our DFT code, in a cell that a learned potential had quenched. A defect's structure is a minimum from a search about one site. It needn't be the lowest there, nor its charge the stable one. The cell has one defect for about 100 O, and a uniform background cancels any charge. Its O are matched to the perfect film's by the least movement, which also names any vacant site, and a distance from the defect is from the nearest of that site and its H. r²SCAN and LAK are meta-GGAs, and HSE06 is a screened hybrid. A quadrupole coupling, as NMR sees it, is C_Q = eQV_zz/h, where V_zz is the largest principal value in size of the electric field gradient at the nucleus, with the atoms at rest and no spin. η is that tensor's asymmetry, from 0 to 1, and near 1 the sign of C_Q means little. Q is 2.85783 for ²H, −25.58 for ¹⁷O, 772 for ¹¹⁵In, 107 for ⁷¹Ga and 122 for ⁶⁷Zn, in mb (Pyykkö, Mol. Phys. 116, 1328, 2018), the last good to 8%. The cores are frozen, so their polarisation is left out. The atoms described are any H, any hydroxyl's O, the nearest metal to any H on metal and, where electrons are trapped, the nearby metal or pair of metals whose spheres gain most s electrons in r²SCAN. Beside an H, those must also match the metals that hold the electrons in our DFT code. If that leaves no O or no metal, the most changed one is added, which is that within 4 Å whose 1s level the defect moves most, up or down. In, Ga and Zn count as bonded to O within 2.65, 2.35 and 2.5 Å, and to H within 2.45, 2.2 and 2.25, and H to O within 1.3.", "film's_making": "The film is modelled by 8 cubic, periodic and stoichiometric cells of 180 atoms, with no surface and no hydrogen of their own. A learned potential cooled each from a melt, at 10 K/ps from 1,900 to 700 K, at no pressure. r²SCAN relaxed the cells to zero pressure, though a cube keeps a shear stress of about 1 GPa, and aged them: it put a vacancy (neutral, and +2) or a proton at each O, or a hydride beside each metal atom, relaxed, undid that and relaxed again, and kept any form that was over 0.04 eV lower with no O–O or metal–metal bond. A wider search can still find lower ones. A sputtered or ALD film isn't made so, and its structure may differ.", "known_errors": "Against PySCF's r²SCAN with all electrons in 11 small molecules, the gradients at In, Ga and Zn were on average 10 to 12% too small with the usual potentials, and 2 to 4% with semicore ones, which free the next s and p shells. With either they were about 4% too small at O, and 3% too large at H. In four cells of amorphous InGaZnO₄, semicore potentials raised In's by 10%, Ga's by 9% and Zn's by 4%. No value here is corrected for that. In five defects' cells with the usual potentials, a cutoff of 600 eV or four k-points moved an element's in r²SCAN by under 1% on average. No larger cell was tried, and no second code has repeated a film.", "lab_check": "Against seven measured couplings of Zn, Ga and O in crystalline oxides and hydroxides, r²SCAN's median miss was 20%, which misses our bar of 15%, LAK's 20% and HSE06's 18%. r²SCAN's were 20 to 26% too small at three Ga, 43% at the one Zn, and up to 17% too large at three O. With semicore potentials, which we tried afterwards, its median miss was 18%. We found none at In or H, or in a film.", "series": "Quadrupole couplings: single H atoms in oxygen vacancies in amorphous In–Ga oxide (In:Ga = 3:1)", "cell": {"name": "cell 8, site 112", "atoms_with_no_defect": "In54 Ga18 O108", "side_Å": 13.25, "film's_density_g/cm³": 6.51}, "charge": "−1", "hydrogen_is": "H on metal", "metals_about_the_vacant_site_in_the_perfect_film": "In3Ga", "atoms_within_4_Å_of_the_defect_or_described_below,_by_their_numbers_in_this_cell,_xyz_in_Å": "the vacant site: -0.45 0.20 0.37; H 179: 0.00 0.00 0.00; In 4: 0.31 1.45 -1.12; In 48: -0.17 -1.96 0.20; Ga 65: -2.86 0.09 1.02; O 136: -1.91 -1.56 1.50; In 30: -0.52 2.11 2.23; O 86: -0.71 2.94 0.11; O 168: -0.90 -2.08 -1.71; O 84: -2.17 0.75 2.69; O 96: 1.66 -2.16 1.13; O 154: -1.36 1.17 -2.39; O 116: 1.83 0.43 -2.36; O 129: -3.14 1.76 0.21; O 95: 3.19 0.29 0.32; O 104: -3.56 -0.93 -0.45; O 157: 2.02 2.76 -0.60; In 39: -1.28 -1.10 3.61; In 52: -1.64 -0.71 -3.12; Ga 68: 3.38 -0.17 -1.42; O 89: 0.77 -0.83 3.78; In 0: 3.26 -0.89 2.13", "about_this_form": ["In r²SCAN this form's highest filled level lies over the conduction edge or within 0.3 eV of it, so in a larger cell the band may take its electrons.", "Its H is bonded as at charge +1, and metals nearby trap the two further electrons. Except in Ga-rich films with no In, such forms nearly always lie over their site's form at +1 in HSE06, even with the Fermi level at the conduction edge."], "nuclei": [{"nucleus": "²H of atom 179", "is": "an H on metal", "neighbours_(and_how_many_O_each_metal_has)": "In at 1.85 Å (5 O), In at 1.97 Å (4 O); nearest O at 2.83 and 2.89 Å", "C_Q_MHz": {"r²SCAN": 0.064, "LAK": 0.067, "HSE06": 0.066}, "η": {"r²SCAN": 0.13, "LAK": 0.14, "HSE06": 0.13}}, {"nucleus": "¹⁷O of atom 136", "is": "the most changed O within 4 Å", "neighbours_(and_how_many_O_each_metal_has)": "Ga at 1.96 Å (5 O), In at 2.22 Å (4 O), In at 2.25 Å (6 O), In at 2.27 Å (5 O)", "from_the_defect_Å": 2.55, "in_the_perfect_film": "Ga at 2.10 Å (5 O), In at 2.20 Å (5 O), In at 2.21 Å (5 O), In at 2.21 Å (6 O)", "moved_from_there_Å": 0.23, "in_the_perfect_film_in_r²SCAN": {"C_Q_MHz": -1.7, "η": 0.47}, "C_Q_MHz": {"r²SCAN": -1.62, "LAK": -1.59, "HSE06": -1.64}, "η": {"r²SCAN": 0.66, "LAK": 0.72, "HSE06": 0.57}}, {"nucleus": "¹¹⁵In of atom 4", "is": "the nearest metal to an H on metal", "neighbours": "O at 2.12, 2.19, 2.21, 2.22 and 2.41 Å; H at 1.85 Å; nearest metal In at 3.03 Å", "from_the_defect_Å": 1.85, "in_the_perfect_film": "O at 2.11, 2.11, 2.20, 2.20, 2.22 and 2.41 Å; nearest metal In at 3.02 Å", "moved_from_there_Å": 0.05, "in_the_perfect_film_in_r²SCAN": {"C_Q_MHz": -139, "η": 0.85}, "C_Q_MHz": {"r²SCAN": -77, "LAK": -76, "HSE06": -80}, "η": {"r²SCAN": 0.49, "LAK": 0.51, "HSE06": 0.6}}, {"nucleus": "¹¹⁵In of atom 30", "is": "a metal with a share of the trapped electrons", "neighbours": "O at 2.18, 2.24, 2.29 and 2.33 Å; nearest metal In at 3.00 Å", "from_the_defect_Å": 2.67, "in_the_perfect_film": "O at 2.07, 2.14, 2.19, 2.29, 2.31 and 2.49 Å; nearest metal Ga at 3.00 Å", "moved_from_there_Å": 0.16, "s_electrons_gained_in_r²SCAN": 0.24, "in_the_perfect_film_in_r²SCAN": {"C_Q_MHz": -225, "η": 0.91}, "C_Q_MHz": {"r²SCAN": -147, "LAK": -158, "HSE06": -156}, "η": {"r²SCAN": 0.97, "LAK": 0.88, "HSE06": 0.95}}], "other_atoms_within_4_Å": {"columns": "the atom (and its neighbours), its distance from the defect in Å, C_Q in MHz in the perfect film in r²SCAN, the same here in r²SCAN, LAK and HSE06, and η here in r²SCAN", "rows": ["In 48 (4 O and 1 H, was 5 O) 1.97 -188 251 249 264 0.68", "Ga 65 (5 O) 2.49 17.5 36.9 37.2 38.1 0.02", "O 86 (In3Ga) 2.77 4.35 3.99 3.76 3.98 0.70", "O 168 (In3) 2.84 5.19 5.20 4.72 5.48 0.53", "O 84 (In3Ga) 2.94 2.03 2.11 1.97 2.09 0.72", "O 96 (In2Ga) 2.95 4.35 5.06 4.57 5.36 0.27", "O 154 (In2Ga) 2.99 5.75 5.66 5.24 5.93 0.11", "O 116 (In3Ga) 3.02 2.83 2.74 2.54 2.82 0.65", "O 129 (Ga3) 3.11 5.03 5.04 4.74 5.25 0.14", "O 95 (In2Ga) 3.22 5.69 5.14 4.72 5.39 0.47", "O 104 (In2Ga) 3.41 4.80 4.89 4.57 5.08 0.50", "O 157 (In4) 3.47 1.22 -0.93 -0.80 -1.08 0.81", "In 39 (6 O) 3.59 174 185 184 196 0.84", "In 52 (4 O) 3.60 222 227 225 241 0.48", "Ga 68 (4 O) 3.68 17.5 17.5 17.5 18.3 0.16", "O 89 (In3) 3.77 4.54 4.03 3.79 4.18 0.79", "In 0 (6 O, was 5 O) 3.99 198 -217 -214 -229 0.52"]}, "run_times": ["r²SCAN ground state, with core levels and field gradients, in VASP, 2 runs (180 atoms): 496 to 735 s each on 16 vCPUs (AMD EPYC, Intel Xeon).", "LAK ground state, with core levels and field gradients, in VASP (180 atoms): 1,023 s on 16 vCPUs (AMD EPYC).", "HSE06 ground state, with core levels and field gradients, in VASP (180 atoms): 3,236 s on 16 vCPUs (AMD EPYC)."]}